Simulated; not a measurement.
{"formula": "NdTm3S6", "space_group": "P2_1/m", "property": "band gap's change with temperature", "method": {"name": "the non-adiabatic theory of Allen, Heine and Cardona, with r²SCAN's electrons and harmonic phonons from displaced atoms in a supercell", "program": "VASP 6.6.1, with our DFT code for the Born charges, the electronic permittivity and the expansion's effect on the gap; UPET 0.3.1 for the learned potentials; phonopy 4.13.0 to test the phonons; and our own scripts for the force constants, the longest polar waves, Fröhlich's estimate and the expansion", "known_error": "In our tests on tetrahedral group IV, III–V and II–VI semiconductors, 12 slopes near 300 K were typically 12% off measurement, mostly too gentle, and 15 zero-point shifts 40% off (most against the values in Miglio et al., arXiv:2011.12765), mostly too large in size, but other crystals may err far more: in LiH the method missed nearly all of the gap's measured fall from 0 to 300 K."}, "notes": ["Each shift, and each change of the cell, is from the static crystal, whose atoms are at rest. A band edge's shift is positive upward in energy. The edges' wave vectors are the ground state's, and a real or warm crystal may order its valleys otherwise. Excitons, spin–orbit coupling and the phonons' anharmonicity are left out.", "The thermal expansion is by the quasi-harmonic approximation to first order, in the learned potential PET-OMat, on a structure that the potential relaxed and DFT didn't. Its strains are put on the cell that is given, and DFT gives their effect on the gap.", "Such potentials' expansions are typically 10 to 20% off measurement, and sometimes far more, and they often err on which axis expands more.", "Of the learned potentials that we use for expansion, no other suits all its elements, to check it by.", "The phonons were calculated in one supercell, of 60 atoms and with one wave vector for its electrons, and interpolated to a mesh of 8×18×8, with a correction for longer polar waves.", "A broadening of the levels by 20 meV leaves the polar phonons' part of the slope unsure by about 20%, and usually too steep.", "Fröhlich's binding, αħω, is what the field of the polar phonons alone would give a carrier at its band edge, and is only for comparison. Its mass is the square of the mean of √m over directions and over the edge's bands, a polar phonon's energy from the edge.", "The remaining notes are on the crystal's structure and ground state.", "Nd and Tm are calculated as trivalent, with their 4f electrons held in the core, so those moments and levels are left out. Their PAW files are pslibrary's, regenerated with an added f projector that was set by agreement with VASP.", "Tm's empty 4f level may really lie below the conduction band, and narrow the gap.", "The gap in r²SCAN is typically 20 to 30% too narrow, by our tests."], "values": {"slope_at_300_K_meV_per_K": null, "zero_point_shift_meV": null, "shift_at_300_K_meV": null, "change_from_0_to_300_K_meV": null, "band_gap_at_300_K_in_r²SCAN_eV": null, "by_vibrations_at_a_fixed_lattice": {"slope_at_300_K_meV_per_K": -0.31, "zero_point_shift_meV": -119, "shift_at_300_K_meV": -173}, "valence_edge_at_a_fixed_lattice": {"at": "Γ", "slope_at_300_K_meV_per_K": 0.2, "zero_point_shift_meV": 68, "shift_at_300_K_meV": 103}, "conduction_edge_at_a_fixed_lattice": {"at": "Γ", "slope_at_300_K_meV_per_K": -0.11, "zero_point_shift_meV": -51, "shift_at_300_K_meV": -70}, "frohlich_coupling": {"hole": 1.6, "electron": 1.5}, "frohlich_binding_meV": {"hole": 61, "electron": 57}, "frohlich_mass_m_e": {"hole": 0.83, "electron": 0.74}, "mean_electronic_permittivity": 6.3, "mean_static_permittivity": 15.5, "mean_polar_phonon_meV": 37, "mean_phonon_meV": 23, "rms_displacement_along_one_axis_pm": {"S": {"0 K": 5.0, "300 K": 8.7}, "Nd": {"0 K": 3.5, "300 K": 8.2}, "Tm": {"0 K": 3.4, "300 K": 8.6}}}, "structure": {"cell": {"a": 10.956, "b": 3.937, "c": 11.219, "beta": 108.9}, "sites": [["Nd", "2e", 0.0495, 0.25, 0.1957], ["Tm", "2e", 0.1614, 0.25, 0.5871], ["Tm", "2e", 0.4419, 0.25, 0.333], ["Tm", "2e", 0.6798, 0.25, 0.0017], ["S", "2e", 0.1193, 0.25, 0.9637], ["S", "2e", 0.394, 0.25, 0.558], ["S", "2e", 0.4775, 0.25, 0.1118], ["S", "2e", 0.7332, 0.25, 0.7714], ["S", "2e", 0.8019, 0.25, 0.2513], ["S", "2e", 0.9183, 0.25, 0.5925]], "relaxed_in": "r²SCAN", "starting_structure": "a calculated one from the Materials Project"}, "ground_state": {"method": "r²SCAN", "program": "our DFT code", "energy_above_hull_meV_per_atom": 0, "band_gap_eV": 1.32, "magnetic_order_without_4f_moments": "none"}, "notes_on_the_results": {"notes": ["The expansion changes the volume by +0.47% at 0 K and +1.21% at 300 K, by which temperature it has changed a by +0.45%, b by +0.46% and c by +0.30%.", "That would move the gap by +14 meV at 0 K and +37 meV at 300 K, with a slope of +0.104 meV/K.", "With that expansion the gap's shifts at 0 and 300 K would be −105 and −136 meV, with a slope of −0.204 meV/K. Those totals are too unsure to be among the values, and the shifts at a fixed lattice aren't those of a real crystal.", "Halving that mesh moves the shifts at 0 and 300 K by 16 and 12 meV, and the slope by 0.02 meV/K.", "In VASP's runs for the vibrations, the gap between the wave vectors of the ground state's edges is 1.33 eV before any shift.", "Those runs hold the 4f electrons of Nd and Tm in the core."]}, "run_times": {"this_property": ["Our DFT code, r²SCAN single point (20 atoms, 48 k-points): 30 s on 4 vCPUs (Intel Xeon).", "Our DFT code, r²SCAN single point, 4 runs (20 atoms, 90 k-points): 8 to 17 s each on 16 vCPUs, summing to 48 s.", "Our DFT code, r²SCAN DFPT permittivity and Born charges with their ground state (20 atoms, 48 k-points, 336-point k-mesh for the field's response in a reduced basis): 8.3 min on 16 vCPUs (AMD EPYC).", "The learned potential PET-OMat, relaxation, and quasi-harmonic phonons in supercells (20-atom unit cell): 2.0 min on 16 vCPUs (AMD EPYC).", "Our DFT code, r²SCAN single point with band energies, 4 runs (20 atoms, bands at 32 k-points): from 15 s (20 k-points) to 33 s (24 k-points) on 16 vCPUs (Intel Xeon), summing to 84 s."]}}